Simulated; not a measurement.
{"material": "amorphous SiO₂/largely crystalline HfO₂ with an oxide layer of 75% Ge and 25% Th", "family": "dipole layers between amorphous silica and largely crystalline hafnia", "design": {"dopant": "Ge", "codopant": "Th", "share": 25}, "added_cations_1e14_per_cm2": {"Ge": 5.44, "Th": 1.81}, "method": "Learned potentials made this structure. NEP89 quenched the two films, and PET-MAD relaxed them, and then, with every mass set to 25 u, melted the middle of the stack at 5000 K, held it at 3200 K for 4.5 ps, cooled it to 1400 K in 9 ps and then to 100 K, and relaxed it. r²SCAN at 500 eV (PAW, Γ point, dipole correction) then relaxed it for up to 12 steps, towards 0.12 eV/Å. Atoms tagged 0 stayed where the potentials put them, and those tagged 2 moved as one body. The undoped stacks' and crystalline oxides' values were calculated beforehand in the DFT code, with the same PAW files. A threshold shift is the vacuum step of a blank, which is the same stack with a layer of HfO₂, less this stack's.", "check_against_measurements": "This method missed its check: for six elements, differences between mean shifts were 0.32 V off, where 0.25 was allowed and predicting no change gives 0.44. That supports a large change's direction, and not its size. The other quantities are unchecked. No measured shift was compared for Ge. No measured shift was compared for Th.", "limits": "There is no silicon channel, gate metal or fixed charge, and the layer was put at the interface by hand. The potentials have no explicit long-range electrostatics. PET-MAD's energies favour large dipoles more than r²SCAN's do, so it probably exaggerates differences between layers. The slab's free faces can set its gap. The melt's height is fixed by an assumed volume for each oxide, which the added thickness mostly repeats.", "note": "This is one small glass. Its step scatters from glass to glass by 0.6 to 1.2 V, depending on the layer, so only the mean of many is a prediction. A state's shares are as the DFT code divides it among the atoms, and another division would give other shares.", "zero_of_the_shifts": "The blank only adds HfO₂ to HfO₂, which should shift nothing, yet its vacuum step lies 0.26 ± 0.05 V from that of the stack with no layer, for an unknown cause. So the zero of these shifts is unsure by about that much, and those from the blank were mostly more negative than the measured ones. This layer's mean shift is negative from the blank and positive from the stack with no layer, so the calculation doesn't show which way it moves a threshold.", "threshold_shift_of_all_cells_V": {"mean": -0.106, "standard_error": 0.07, "cells": 124, "mean_from_the_stack_with_no_layer": 0.166}, "r2SCAN": {"vacuum_step_hafnia_less_silica_eV": -0.671, "slab_gap_eV": 3.846, "highest_filled_state_shares": {"Si": 0.0, "O": 0.95, "Hf": 0.04, "Th": 0.0, "Ge": 0.0}, "lowest_empty_state_shares": {"Si": 0.09, "O": 0.61, "Hf": 0.06, "Th": 0.04, "Ge": 0.21}, "threshold_shift_V": -1.161, "largest_force_left_eV_per_angstrom": 0.104, "dopants": {"Ge": {"effective_coordination_number": 3.98, "oxygen_bond_angstrom": 1.754, "share_of_its_oxygens_on_Si": 0.52, "share_of_its_oxygens_on_Hf": 0.33}, "Th": {"effective_coordination_number": 5.91, "oxygen_bond_angstrom": 2.345, "share_of_its_oxygens_on_Si": 0.58, "share_of_its_oxygens_on_Hf": 0.58}}, "Si_O_Si_bridges": 36, "oxygens_on_one_Si": 24, "O_O_bonds": 0}, "structure_from_the_learned_potentials": {"cell_angstrom": [10.5, 10.5, 30.0], "elements": "Si O O O O Si O Si O O O O O O O O Si O O O O Si Si O Si Si Si Si O O O O O O O O O Si O O O Si Si O O O Si O Si Si Si Si O O Si O O O O O O O Si Si O O Si Si O Si O O Hf O O O Hf O O Hf O Hf Hf Hf O O O Hf Hf Hf O O O O O O O O O O O Hf O Hf Hf O O O Hf Hf O Hf O Hf O O O O O Hf Hf O O O O O Hf O O O O Hf Hf O Hf O O O O O O O Hf Hf Th O O O O Ge Ge O O O Ge O O O O O O O Ge O Th Ge O Ge", "tags": "111110011001101000000000011101110111111111001001100110110110101100000001212111111121211212121212122122221121111111212222212221112212211122221222111111111111111111111111", "positions_angstrom": [[2.702, 0.04, 11.39], [8.196, 3.266, 10.15], [9.811, 2.77, 12.118], [2.737, 9.14, 12.15], [4.09, 0.222, 10.612], [8.188, 0.898, 7.126], [1.486, 5.811, 5.477], [5.497, 5.642, 12.255], [1.828, 6.659, 12.501], [5.612, 6.841, 7.474], [10.018, 4.666, 8.736], [8.251, 0.861, 11.295], [8.752, 4.483, 13.92], [2.063, 1.444, 8.097], [8.54, 8.68, 10.879], [3.98, 1.221, 6.148], [5.26, 0.381, 6.719], [0.76, 6.857, 7.792], [5.217, 0.581, 8.32], [10.128, 4.132, 6.23], [8.543, 2.496, 7.453], [6.962, 6.324, 8.272], [1.515, 7.2, 6.386], [6.756, 0.891, 6.314], [4.861, 9.972, 9.428], [2.439, 5.59, 11.409], [9.18, 2.098, 10.763], [7.776, 0.485, 12.834], [9.312, 0.175, 6.152], [2.41, 1.282, 12.372], [10.052, 5.423, 16.4], [2.174, 4.007, 11.629], [3.102, 7.544, 6.6], [8.989, 10.076, 13.499], [6.433, 4.394, 11.773], [5.449, 1.796, 15.681], [6.244, 9.425, 10.04], [9.084, 2.944, 13.576], [1.548, 10.394, 10.288], [10.28, 1.622, 9.66], [6.58, 5.404, 9.533], [7.053, 3.924, 17.723], [1.259, 4.335, 6.191], [4.125, 8.691, 8.735], [1.701, 5.859, 9.995], [7.865, 5.227, 7.407], [2.407, 1.551, 6.467], [1.324, 8.651, 14.282], [5.686, 7.56, 17.157], [0.943, 5.465, 8.614], [9.067, 4.085, 7.485], [7.72, 9.144, 9.479], [7.71, 2.009, 13.555], [0.387, 9.993, 8.016], [2.409, 8.0, 13.237], [7.223, 4.26, 16.11], [1.448, 0.438, 5.771], [6.419, 10.149, 12.989], [7.059, 2.268, 17.933], [7.754, 7.709, 8.705], [1.924, 3.42, 14.204], [8.077, 10.421, 8.471], [7.531, 4.657, 10.619], [0.747, 4.571, 17.136], [0.643, 8.482, 5.834], [5.111, 9.277, 6.395], [0.287, 9.986, 6.393], [4.492, 8.036, 7.278], [2.027, 2.975, 5.733], [0.948, 0.635, 9.017], [1.867, 4.512, 7.694], [9.985, 2.242, 14.718], [8.412, 9.721, 22.984], [9.271, 0.975, 19.266], [4.531, 9.714, 24.471], [8.269, 4.462, 18.625], [0.231, 1.127, 20.497], [5.714, 2.681, 20.338], [9.531, 7.768, 15.715], [0.453, 7.335, 17.374], [3.487, 9.783, 20.806], [7.064, 7.824, 20.312], [0.577, 0.96, 24.081], [2.34, 9.577, 19.174], [7.297, 0.972, 22.701], [8.158, 7.296, 13.586], [0.458, 4.766, 18.706], [5.829, 0.967, 24.095], [8.396, 5.923, 15.256], [3.169, 6.205, 22.99], [3.949, 0.222, 18.333], [1.722, 9.707, 24.509], [6.007, 6.201, 20.588], [4.531, 6.209, 24.472], [0.736, 9.62, 20.534], [1.724, 6.205, 24.509], [9.485, 7.629, 18.595], [6.976, 6.221, 24.523], [1.726, 2.706, 24.508], [8.542, 6.445, 20.806], [4.581, 4.465, 22.507], [0.579, 7.958, 24.086], [4.577, 0.962, 22.509], [0.578, 4.458, 24.085], [1.914, 4.537, 20.331], [6.481, 8.183, 18.417], [4.534, 2.717, 24.464], [1.045, 3.042, 16.807], [5.537, 3.55, 14.805], [10.312, 7.827, 20.443], [2.144, 0.863, 15.313], [4.23, 1.131, 20.254], [3.244, 2.905, 20.907], [9.446, 4.583, 20.259], [9.824, 0.972, 22.497], [5.023, 8.793, 16.28], [9.829, 7.966, 22.502], [4.582, 7.957, 22.512], [9.782, 9.721, 24.455], [5.828, 4.467, 24.097], [8.414, 6.221, 22.99], [0.514, 5.942, 20.84], [7.299, 7.969, 22.704], [6.977, 2.719, 24.517], [6.974, 9.719, 24.514], [8.42, 9.24, 20.854], [4.926, 4.603, 20.342], [6.084, 0.19, 19.726], [2.05, 0.958, 22.693], [9.783, 6.216, 24.463], [8.414, 2.936, 20.948], [8.412, 2.722, 22.986], [3.167, 9.708, 22.992], [1.937, 1.038, 19.46], [7.453, 1.6, 19.81], [3.287, 4.323, 18.807], [9.826, 4.469, 22.501], [2.055, 7.956, 22.7], [7.299, 4.474, 22.706], [2.051, 4.457, 22.695], [0.47, 3.134, 20.631], [9.785, 2.717, 24.457], [5.83, 7.965, 24.099], [3.167, 2.709, 22.987], [5.867, 8.293, 14.132], [1.497, 7.673, 19.092], [3.786, 7.717, 13.985], [4.366, 6.759, 17.631], [4.505, 3.089, 13.171], [1.342, 9.841, 15.572], [3.779, 5.151, 17.353], [4.064, 5.758, 11.512], [6.72, 6.892, 16.064], [10.209, 10.344, 15.942], [8.033, 7.273, 11.807], [1.971, 5.66, 16.878], [5.657, 4.551, 18.249], [1.729, 8.986, 17.039], [5.653, 5.602, 13.866], [7.367, 9.651, 15.673], [6.223, 7.113, 11.851], [4.152, 4.315, 15.91], [2.839, 2.916, 12.803], [8.631, 5.77, 11.135], [5.847, 0.282, 17.14], [1.131, 2.298, 15.236], [3.316, 5.839, 20.899], [8.989, 9.39, 15.137]]}, "structure_after_r2SCAN": {"cell_angstrom": [10.5, 10.5, 30.0], "elements": "Si O O O O Si O Si O O O O O O O O Si O O O O Si Si O Si Si Si Si O O O O O O O O O Si O O O Si Si O O O Si O Si Si Si Si O O Si O O O O O O O Si Si O O Si Si O Si O O Hf O O O Hf O O Hf O Hf Hf Hf O O O Hf Hf Hf O O O O O O O O O O O Hf O Hf Hf O O O Hf Hf O Hf O Hf O O O O O Hf Hf O O O O O Hf O O O O Hf Hf O Hf O O O O O O O Hf Hf Th O O O O Ge Ge O O O Ge O O O O O O O Ge O Th Ge O Ge", "tags": "111110011001101000000000011101110111111111001001100110110110101100000001212111111121211212121212122122221121111111212222212221112212211122221222111111111111111111111111", "positions_angstrom": [[2.683, 0.023, 11.399], [8.199, 3.247, 10.161], [9.821, 2.762, 12.13], [2.672, 9.132, 12.168], [4.082, 0.187, 10.627], [8.188, 0.898, 7.126], [1.486, 5.811, 5.477], [5.482, 5.598, 12.286], [1.797, 6.646, 12.505], [5.612, 6.841, 7.474], [10.018, 4.666, 8.736], [8.3, 0.826, 11.304], [8.742, 4.446, 13.952], [2.063, 1.444, 8.097], [8.523, 8.65, 10.889], [3.98, 1.221, 6.148], [5.26, 0.381, 6.719], [0.76, 6.857, 7.792], [5.217, 0.581, 8.32], [10.128, 4.132, 6.23], [8.543, 2.496, 7.453], [6.962, 6.324, 8.272], [1.515, 7.2, 6.386], [6.756, 0.891, 6.314], [4.861, 9.972, 9.428], [2.418, 5.568, 11.434], [9.194, 2.09, 10.778], [7.813, 0.446, 12.842], [9.312, 0.175, 6.152], [2.39, 1.272, 12.369], [10.007, 5.373, 16.445], [2.139, 3.994, 11.672], [3.102, 7.544, 6.6], [9.019, 10.048, 13.529], [6.41, 4.362, 11.761], [5.464, 1.72, 15.664], [6.244, 9.422, 10.033], [9.088, 2.916, 13.591], [1.552, 10.381, 10.273], [10.289, 1.629, 9.656], [6.59, 5.395, 9.526], [7.011, 3.906, 17.765], [1.259, 4.335, 6.191], [4.125, 8.691, 8.735], [1.704, 5.831, 9.998], [7.865, 5.227, 7.407], [2.407, 1.551, 6.467], [1.32, 8.604, 14.331], [5.648, 7.533, 17.169], [0.943, 5.465, 8.614], [9.067, 4.085, 7.485], [7.725, 9.14, 9.49], [7.724, 1.973, 13.546], [0.387, 9.993, 8.016], [2.384, 7.977, 13.251], [7.187, 4.231, 16.15], [1.448, 0.438, 5.771], [6.455, 10.105, 12.97], [6.993, 2.252, 17.975], [7.754, 7.709, 8.705], [1.916, 3.369, 14.257], [8.077, 10.421, 8.471], [7.518, 4.634, 10.625], [0.707, 4.526, 17.18], [0.643, 8.482, 5.834], [5.111, 9.277, 6.395], [0.287, 9.986, 6.393], [4.492, 8.036, 7.278], [2.027, 2.975, 5.733], [0.948, 0.635, 9.017], [1.867, 4.512, 7.694], [9.979, 2.198, 14.729], [8.368, 9.704, 23.048], [9.23, 0.986, 19.32], [4.487, 9.697, 24.534], [8.224, 4.415, 18.685], [0.19, 1.113, 20.553], [5.666, 2.672, 20.379], [9.513, 7.734, 15.755], [0.411, 7.277, 17.466], [3.444, 9.766, 20.87], [7.04, 7.803, 20.349], [0.533, 0.943, 24.145], [2.303, 9.562, 19.238], [7.253, 0.955, 22.764], [8.148, 7.274, 13.599], [0.417, 4.765, 18.748], [5.785, 0.95, 24.158], [8.374, 5.891, 15.281], [3.125, 6.188, 23.054], [3.918, 0.179, 18.392], [1.678, 9.69, 24.572], [5.962, 6.2, 20.636], [4.488, 6.192, 24.535], [0.688, 9.605, 20.587], [1.68, 6.188, 24.572], [9.436, 7.59, 18.669], [6.933, 6.204, 24.586], [1.683, 2.689, 24.571], [8.501, 6.422, 20.866], [4.538, 4.448, 22.57], [0.536, 7.941, 24.149], [4.534, 0.945, 22.573], [0.535, 4.44, 24.148], [1.878, 4.515, 20.382], [6.404, 8.158, 18.451], [4.49, 2.7, 24.527], [0.994, 2.991, 16.86], [5.523, 3.492, 14.841], [10.281, 7.8, 20.518], [2.12, 0.81, 15.356], [4.188, 1.114, 20.319], [3.201, 2.884, 20.969], [9.403, 4.561, 20.322], [9.78, 0.955, 22.561], [5.011, 8.778, 16.29], [9.785, 7.949, 22.565], [4.538, 7.94, 22.576], [9.738, 9.704, 24.519], [5.784, 4.45, 24.16], [8.371, 6.204, 23.054], [0.469, 5.911, 20.896], [7.256, 7.952, 22.768], [6.933, 2.701, 24.58], [6.93, 9.702, 24.577], [8.374, 9.222, 20.91], [4.889, 4.598, 20.406], [6.059, 0.182, 19.766], [2.007, 0.94, 22.757], [9.739, 6.198, 24.527], [8.366, 2.925, 21.016], [8.369, 2.705, 23.049], [3.124, 9.691, 23.055], [1.904, 1.02, 19.519], [7.412, 1.609, 19.863], [3.261, 4.307, 18.867], [9.782, 4.452, 22.564], [2.011, 7.939, 22.764], [7.255, 4.457, 22.769], [2.007, 4.44, 22.758], [0.424, 3.117, 20.686], [9.741, 2.7, 24.521], [5.786, 7.948, 24.162], [3.123, 2.692, 23.05], [5.864, 8.279, 14.145], [1.455, 7.64, 19.159], [3.784, 7.688, 13.953], [4.316, 6.724, 17.572], [4.481, 3.075, 13.19], [1.323, 9.785, 15.627], [3.757, 5.092, 17.39], [4.043, 5.726, 11.551], [6.7, 6.877, 16.085], [10.195, 10.314, 15.991], [8.014, 7.244, 11.824], [1.949, 5.588, 16.91], [5.626, 4.562, 18.292], [1.683, 8.933, 17.1], [5.672, 5.543, 13.89], [7.364, 9.647, 15.697], [6.209, 7.07, 11.868], [4.137, 4.21, 15.968], [2.814, 2.897, 12.839], [8.616, 5.745, 11.148], [5.813, 0.252, 17.201], [1.111, 2.252, 15.286], [3.275, 5.814, 20.96], [8.984, 9.359, 15.169]]}, "run_times": ["melt and quench of 2 cells with the learned potential PET-MAD, 64 runs (168 atoms): 2,076 to 5,942 s each on 4 vCPUs (AMD EPYC, Intel Xeon).", "r²SCAN relaxation, 127 runs (168 atoms): 163 to 1,431 s each on 16 vCPUs (AMD EPYC, Intel Xeon).", "HSE06 single point, 4 runs (168 atoms): 518 to 877 s each on 16 vCPUs (AMD EPYC, Intel Xeon)."]}